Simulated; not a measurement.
{"formula": "Cs3OF", "space_group": "P2_1/m", "property": "band gap", "method": {"name": "HSE06, without phonons or spin–orbit coupling, but for the values that name the coupling", "program": "dft", "known_error": "In our tests on 150 semiconductors to which it gave 1 to 4 eV, HSE06 missed the measured gap by 0.3 eV on average, and was up to about 1 eV too narrow in ionic ones."}, "notes": ["HSE06's band edges were sought on its k-mesh, at points where the ground state's bands lie at or near their edges, and where its own levels pointed to a narrower gap. So a place that symmetry doesn't fix is usually taken from those bands, and is only rough.", "Coordinates of k are in the reciprocal axes of the conventional cell."], "structure": {"cell": {"a": 7.508, "b": 4.283, "c": 9.25, "beta": 90.12}, "sites": [["Cs", "2e", 0.0896, 0.25, 0.3393], ["Cs", "2e", 0.4137, 0.25, 0.6762], ["Cs", "2e", 0.7773, 0.25, 0.0039], ["O", "2e", 0.0915, 0.25, 0.7739], ["F", "2e", 0.4229, 0.25, 0.1762]], "relaxed_in": "r²SCAN+rVV10", "starting_structure": "a calculated one from the Alexandria database"}, "values": {"band_gap_eV": 2.6, "gap_type": "indirect", "valence_top_at": "near k = (0.5, 0.43, 0)", "conduction_bottom_at": "Γ", "least_direct_gap_eV": 2.73, "least_direct_gap_at": "Γ", "band_gap_with_spin_orbit_eV": 2.6}, "ground_state": {"method": "r²SCAN+rVV10", "program": "dft", "energy_above_hull_meV_per_atom": 38, "band_gap_eV": 1.82, "magnetic_order": "none"}, "notes_on_the_results": {"notes": ["Spin–orbit coupling doesn't change the gap in r²SCAN on this structure, and so is taken not to change HSE06's."]}, "run_times": {"this_property": ["HSE06 single point with band energies (10 atoms, 36 k-points, bands at 5 k-points): 13 s on 16 vCPUs (Intel Xeon).", "r²SCAN single point, 2 runs (10 atoms): 10 s (36 k-points) and 27 s (120 k-points) on 4 vCPUs (Intel Xeon).", "r²SCAN single point with band energies (10 atoms, 36 k-points, bands at 85 k-points): 3 s on 16 vCPUs (AMD EPYC).", "r²SCAN single point with band energies (10 atoms, 36 k-points, bands at 20 k-points): 18 s on 4 vCPUs (Intel Xeon).", "r²SCAN+SOC single point with band energies (10 atoms, 36 k-points, with a search for the band edges over many further k-points): 20 s on 16 vCPUs (Intel Xeon).", "Together these used 13 vCPU-minutes.", "Of these, the runs added for a study of the band edges with spin–orbit coupling (methods run: r²SCAN, r²SCAN+SOC) used 9.8 vCPU-minutes.", "A calculation may also rest on runs that weren't added for it."]}}